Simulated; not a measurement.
{"formula": "LaAuSb2", "space_group": "P4/nmm", "property": "relaxed structure and ground state", "method": {"name": "r²SCAN+D4", "program": "dft", "in_general": "The crystal is relaxed with density functional theory in a plane-wave PAW code, using r²SCAN+D4, with spin. That is r²SCAN, a meta-GGA functional, with the D4 correction for dispersion forces. DFT starts from a learned potential's guess (PET-MAD or PET-OMat) where that lies near the starting structure, and from the starting structure too where the guess goes far. A few collinear magnetic orders are tried wherever a moment survives, and the relaxation keeps the starting symmetry unless such an order lowers it. All this is at 0 K, for perfectly ordered crystals, without zero-point energy, spin–orbit coupling or a Hubbard U. D4 adds an attraction between pairs of atoms, whose strength goes by their elements, their numbers of neighbours and their estimated charges, and a term for triples. For many elements the pairs' strength can change abruptly with the number of neighbours, which put steps of up to 40 meV per atom in the energies of their measured crystals as we scaled the cells. Such steps turned up with Be, Na, Mg, K, Ca, Cr, Mn, Fe, Co, Ni, Rb, Sr, Tc, Ru, Pd, In, Sn, Cs, Ba, Eu, Re, Os, Tl and Pb, though seldom with some of them. Smaller ones, of up to about 7 meV per atom, also turned up with some of the other elements, most often Mo and W."}, "values": {"volume_Å3_per_atom": 26.16, "density_g_per_cm3": 9.19, "formation_energy_eV_per_atom": -0.873, "band_gap_eV": 0.0, "magnetic_order": "none"}, "structure": {"origin_choice": 2, "cell": {"a": 4.438, "c": 10.624}, "sites": [["La", "2c", 0.25, 0.25, 0.2551], ["Au", "2a", 0.75, 0.25, 0], ["Sb", "2b", 0.75, 0.25, 0.5], ["Sb", "2c", 0.25, 0.25, 0.8321]], "relaxed_in": "r²SCAN+D4", "starting_structure": "a measured one from the Crystallography Open Database", "before_relaxation": {"space_group": "P4/nmm", "origin_choice": 2, "cell": {"a": 4.436, "c": 10.432}, "sites": [["La", "2c", 0.25, 0.25, 0.2468], ["Au", "2a", 0.75, 0.25, 0], ["Sb", "2b", 0.75, 0.25, 0.5], ["Sb", "2c", 0.25, 0.25, 0.8306]]}}, "measured": ["Measured at an unlisted temperature: a = 4.436 Å and c = 10.432 Å (Journal of Alloys and Compounds 245, 5, 1996; COD 1510213). The relaxed volume is 1.9% larger. In the measured cell, the relaxed fractional coordinates put every atom within 0.09 Å of its measured place."], "notes_on_the_results": {"notes": ["Relaxed LaAuSb₂: space group P4/nmm, 8 atoms in the primitive cell, 26.16 Å³ per atom, 9.19 g/cm³", "Neighbours: La has 8 Sb (4 at 3.27 and 4 at 3.42 Å) and 4 Au at 3.50 Å [distorted cuboctahedron]. Au has 4 Sb at 2.85 Å, 4 Au at 3.14 Å and 4 La at 3.50 Å. Sb1 has 4 Sb at 3.14 Å and 4 La at 3.42 Å. Sb2 has 4 Au at 2.85 Å and 4 La at 3.27 Å.", "Formation energy: −0.873 eV per atom, from double hcp La (space group P6_3/mmc), fcc Au (space group Fm-3m) and rhombohedral Sb (space group R-3m).", "Magnetism: no moments. No lower state came from starting with parallel spins.", "Band gap (r²SCAN+D4): none, so it is a metal. Its electrons could fill whole bands, but these overlap the next by at least 1.02 eV. The density of states at the Fermi level, averaged over about 0.1 eV, is 0.24 per eV per atom."]}, "run_times": {"this_calculation": ["r²SCAN+D4 single point, 5 runs (8 atoms): from 5 s (144 k-points, light settings) to 17 s (75 k-points, spin-polarised) on 4 vCPUs, summing to 50 s.", "r²SCAN+D4 relaxation (8 atoms, 192 k-points, 6 steps): 28 s on 4 vCPUs (Intel Xeon).", "r²SCAN+D4 relaxation (8 atoms, 432 k-points, 3 steps): 6 s on 16 vCPUs (AMD EPYC).", "r²SCAN+D4 single point with band energies (8 atoms, 256 k-points, bands at 121 k-points): 6 s on 16 vCPUs (AMD EPYC).", "Together these used 8.4 vCPU-minutes."]}}